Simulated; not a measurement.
{"formula": "Rh8SnSb2", "space_group": "Immm", "property": "plasma frequency and Fermi velocity", "method": {"name": "r²SCAN", "program": "The DFT code and BoltzTraP2 26.3.1", "known_error": "In our tests on 28 metals, its plasma frequencies missed the measured ones by 13% in the median and were mostly too high, most of all in the magnets Fe and FeSn, at 1.7 and 2.6 times the measured."}, "notes": ["BoltzTraP2 interpolated the bands from 1319 irreducible k-points. The sums over the Fermi surface are at 300 K, without spin–orbit coupling. The plasma frequency is Drude's, unscreened. All electrons are taken to have one mean free path λ, which isn't calculated. Correlations that make electrons heavier are left out."], "structure": {"cell": {"a": 3.979, "b": 7.356, "c": 12.073}, "sites": [["Rh", "4g", 0, 0.2479, 0], ["Rh", "4i", 0, 0, 0.167], ["Rh", "8l", 0, 0.2507, 0.3299], ["Sn", "2b", 0, 0.5, 0.5], ["Sb", "4j", 0.5, 0, 0.3417]], "relaxed_in": "r²SCAN", "starting_structure": "a calculated one from the Alexandria database"}, "values": {"plasma_frequency_eV": 2.72, "rms_fermi_velocity_1e5_m_per_s": 3.02, "resistivity_times_mean_free_path_1e-16_ohm_m2": 22.6, "lowest_plasma_frequency_eV": 2.45, "highest_plasma_frequency_eV": 2.95, "resistivity_times_mean_free_path_along_best_axis_1e-16_ohm_m2": 20.3, "resistivity_times_mean_free_path_along_worst_axis_1e-16_ohm_m2": 26.6}, "ground_state": {"method": "r²SCAN", "program": "dft", "energy_above_hull_meV_per_atom": 51, "magnetic_order": "none"}, "notes_on_the_results": {"notes": ["The plasma frequency is 2.95 eV along b, 2.75 along a and 2.45 along c, with a root mean square of 2.72. On their own k-mesh, these sums have 0.50 states per eV and atom at the Fermi level.", "The resistivity times λ is 20.3 × 10⁻¹⁶ Ω m² along a, 21.8 along b and 26.6 along c, with a harmonic mean of 22.6."]}, "run_times": {"this_property": ["r²SCAN single point with band energies, 8 runs (11 atoms, 300 k-points): from 7 s (bands at 78 k-points) to 45 s (bands at 320 k-points) on 16 vCPUs, summing to 3.9 min.", "BoltzTraP2, band interpolation and Boltzmann transport, 4 runs (11 atoms, 8 bands): from 4 s (78 irreducible k-points) to 11 s (1,319 irreducible k-points) on 4 vCPUs (AMD EPYC), summing to 24 s.", "Together these used 64 vCPU-minutes."]}}